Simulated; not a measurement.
{"formula": "La3SbO3", "space_group": "C2/m", "property": "point defect", "of": {"defect": "Sb vacancy"}, "method": {"name": "HSE06 supercell at one k-point, with the atoms held where r²SCAN left them after a search in PBEsol, and corrected for its size", "program": "VASP 6.6.1, with our DFT code for the band gap and the permittivities, and pydefect 0.10.1 for the correction", "known_error": "Seven anion vacancies' levels were 0.5 eV from measured ones on average."}, "notes": ["Charges from +3 to +1 were calculated, in a supercell of 70 atoms whose images lie 12.4 Å apart. There, at one mean-value k-point, away from Γ, VASP relaxed five defect structures with PBEsol, and then, with r²SCAN, the best at each charge that the defect held. A relaxation stops, often at its first step in the second functional, once it is predicted to gain under 4 meV more in the first or 8 meV in the second, and that gain is counted. One that runs out of steps may have up to 50 meV left. The size correction (after Kumagai and Oba) uses a static permittivity of 23 to 31 by axis."], "caution": "Some of these results are doubtful; see the notes after them.", "structure": {"cell": {"a": 13.893, "b": 4.123, "c": 12.379, "beta": 118.66}, "sites": [["La", "4i", 0.1192, 0, 0.4442], ["La", "4i", 0.1279, 0, 0.8989], ["La", "4i", 0.3462, 0, 0.7933], ["Sb", "4i", 0.377, 0, 0.317], ["O", "4i", 0.064, 0, 0.2024], ["O", "4i", 0.3104, 0, 0.589], ["O", "4i", 0.3392, 0, 0.9883]], "relaxed_in": "r²SCAN", "starting_structure": "a measured one from the Crystallography Open Database"}, "values": {"host_band_gap_eV": 1.3, "stable_charges": null, "transition_levels": [{"charges": "+2/+1", "above_valence_band_eV": null, "below_conduction_band_eV": null}, {"charges": "+1/0", "above_valence_band_eV": null, "below_conduction_band_eV": null}]}, "ground_state": {"method": "r²SCAN", "program": "our DFT code", "energy_above_hull_meV_per_atom": 0, "magnetic_order": "none"}, "notes_on_the_results": {"notes": ["VASP then ran HSE06 on three of the defect's structures and on the perfect cell, with the atoms held. Those are the states that were stable in r²SCAN or might become so, and the hybrid hasn't tested any other charge. The valence-band top is the perfect cell's highest level, moved by r²SCAN's step from its k-point to the true top, and the gap of 1.3 eV is HSE06's by our DFT code. These values leave out spin–orbit coupling, which narrows the ground state's gap by 0.03 eV.", "The study in r²SCAN has these doubts. A separate search, for the crystal's doping limits, found this defect lower, with a formation energy at the valence-band top of 1.65 eV at a charge of −1, 2.39 eV at −2 and 3.49 eV at −3. So which charges are stable isn't settled, nor is any level or energy that this undercuts. With the Fermi level at the conduction-band bottom, O on Sb's site and a distant vacancy of O together cost 1.8 eV less, so there this vacancy may turn into such a pair. The hybrid ran only on its structures, so a level beside a charge of +1, 0, −1, −2 and −3 isn't settled here either.", "As the Fermi level rises through the gap, the defect's charge seems to go from +2 to +1, then 0. (+2/+1) isn't settled, and came out 0.50 eV above the valence-band top and 0.80 eV below the conduction-band bottom. (+1/0) isn't settled: at a charge of 0, its electron might trap itself in so polar a crystal, and no distortion that would trap it was calculated. It isn't known whether the defect can turn negative.", "Counting from the valence-band top, the study from r²SCAN's energies, in the same gap, has (+2/+1) at 0.43 eV; (+1/0) not settled.", "At a charge of +2, with one unpaired electron and 47% of the atoms' spin on four La, its 8 nearest La (at first 3.35 to 3.60 Å away) move about 0.05 Å outwards, and its 10 nearest O (at first 3.84 to 4.08 Å away) move about 0.05 Å inwards. At a charge of +1, its 8 nearest La (at first 3.35 to 3.60 Å away) move about 0.05 Å outwards, and its 10 nearest O (at first 3.84 to 4.08 Å away) move by under 0.05 Å on average.", "Much of the conduction-band bottom lies on La, whose 4f levels r²SCAN misplaces, so the defect's levels are less sure than usual.", "The remaining notes are on the crystal's structure and ground state.", "At its size, the gap in r²SCAN is typically 20 to 40% too narrow, by our tests, and can be under half the real one."]}, "run_times": {"this_property": ["Our DFT code, HSE06 single point with band energies (14 atoms, 54 k-points, bands at 4 k-points): 6.5 min on 16 vCPUs (AMD EPYC).", "Our DFT code, r²SCAN single point with band energies (14 atoms, 100 k-points, bands at 4 k-points): 23 s on 4 vCPUs (AMD EPYC).", "Our DFT code, r²SCAN DFPT Γ-point phonons, permittivity and Born charges with their ground state (14 atoms, 80 k-points, 405-point k-mesh for the density and further k-points of its own for the field's response): 3.0 min on 16 vCPUs (AMD EPYC).", "pydefect, finite-size charge corrections, 11 runs: 2 to 3 s each on 4 vCPUs, summing to 23 s.", "Its runs, timed or not, include those on the perfect crystal, and the semilocal search for the defect's structures."]}}